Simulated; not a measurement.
{"formula": "ErCoGe", "space_group": "Pnma", "property": "altermagnetism and spin splitting", "method": {"name": "r²SCAN", "program": "our DFT code", "known_error": "Its classing of a given order agreed with a second analysis for all 137 antiferromagnets in our tests, so it is as sure as the calculated order and structure."}, "notes": ["In the calculated order, spins are opposed in half of the Co–Co pairs at 3.13 Å and in all at 4.21 Å. The real crystal's pattern can be another.", "The class leaves out the moments of the 4f electrons that are held in the core, and so holds only while those have no order of their own.", "The remaining notes are on the crystal's structure and ground state.", "Er is calculated as trivalent, with its 4f electrons held in the core, so their moment and levels are left out. Its PAW file is pslibrary's, regenerated with an added f projector that was set by agreement with VASP.", "r²SCAN can give a metal moments that are too large, or that the real one lacks, and can choose the wrong order."], "caution": "Some of these results are doubtful; see the notes after them.", "structure": {"cell": {"a": 6.873, "b": 4.207, "c": 7.137}, "sites": [["Er", "4c", 0.0137, 0.25, 0.2021], ["Co", "4c", 0.345, 0.25, 0.9372], ["Ge", "4c", 0.2055, 0.25, 0.6025]], "relaxed_in": "r²SCAN", "starting_structure": "a calculated one from the Materials Project"}, "values": {"is_altermagnet_without_4f_moments": false, "largest_spin_moment_within_a_sphere_without_4f_moments_μB": 1.21, "best_other_order_less_best_altermagnet_meV_per_magnetic_atom": -2.7}, "ground_state": {"method": "r²SCAN", "program": "our DFT code", "energy_above_hull_meV_per_atom": 0, "magnetic_order_without_4f_moments": "antiferromagnetic"}, "notes_on_the_results": {"notes": ["It isn't an altermagnet, since a translation takes one spin's atoms to the other's, which makes the two spins' bands the same at every k-point. Of the orders that were searched, the best altermagnet lies within 4 meV per Co of it, which is too close to rank. That compares the best order of each sort on the structure and k-points of the search's rougher runs, and so leaves out what each gains by relaxing.", "The remaining notes are on the crystal's structure and ground state.", "In its magnetic order, a distortion strains the crystal by up to 0.4% and shifts atoms by up to 0.01 Å, which is averaged out in the structure that is given."]}}